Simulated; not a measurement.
{"formula": "La8AgAl2", "space_group": "Immm", "property": "relaxed structure and formation energy", "method": {"name": "r²SCAN", "program": "dft", "known_error": "On alloys and other crystals with few anions or none in our tests, it missed measured formation enthalpies by 0.05 eV per atom and volumes by 1.5% on average. Its competing phases and elements may have used any of our builds. Put on one zero, their energies agreed within 0.13 meV per atom in nine of ten, but about one magnetic run in fifty ended in another state."}, "notes": ["A learned potential took the relaxation's first steps, and DFT finished it. No distortion of lower symmetry was looked for, except any that an order of spins or orbitals brings, so the crystal may be unstable against one.", "The hull is built from a list of measured and predicted phases of these elements, in the same method. Most of those were relaxed by a learned potential and then loosely by DFT, which in a few left the potential's cell as it was.", "In our tests the cohesive energies of 22 transition metals missed by 0.4 eV per atom on average, and a compound carries its elements' errors in proportion.", "The states at the Fermi level are averaged over about 0.1 eV.", "A label such as La1 counts that element's sites, in the structure's order.", "The formation energy is relative to double hcp La, fcc Ag and fcc Al.", "Our list of phases has no other structure of this formula, so none was compared."], "structure": {"cell": {"a": 5.158, "b": 9.04, "c": 14.784}, "sites": [["La", "4g", 0, 0.339, 0], ["La", "4i", 0, 0, 0.1431], ["La", "8l", 0, 0.218, 0.3468], ["Ag", "2b", 0, 0.5, 0.5], ["Al", "4j", 0.5, 0, 0.2977]], "relaxed_in": "r²SCAN", "before_relaxation": {"source": "a calculated one from the Alexandria database", "space_group": "Immm", "cell": {"a": 5.185, "b": 9.072, "c": 14.64}, "sites": [["La", "4g", 0, 0.3379, 0], ["La", "4i", 0, 0, 0.1429], ["La", "8l", 0, 0.216, 0.3452], ["Ag", "2b", 0, 0.5, 0.5], ["Al", "4j", 0.5, 0, 0.2969]]}}, "values": {"formation_energy_eV_per_atom": -0.155, "energy_above_hull_meV_per_atom": 83, "cohesive_energy_eV_per_atom": 3.93, "band_gap_eV": 0.0, "states_at_fermi_level_per_eV_per_atom": 1.17, "unenhanced_sommerfeld_coefficient_mJ_per_K2_per_mol_of_atoms": 2.76, "density_g_per_cm3": 6.13, "volume_Å3_per_atom": 31.34, "magnetic_order": "none", "dimensions_of_bonding": 3, "is_polar": false, "nearest_neighbours_Å": {"La–La": 2.91, "La–Al": 3.33, "La–Ag": 3.34}, "neighbours": {"La1": "7 La (1 at 2.91, 4 at 3.47 and 2 at 3.72 Å), 2 Al at 3.33 Å and 2 Ag at 4.01 Å", "La2": "2 Ag at 3.34 Å, 2 Al at 3.45 Å and 8 La (2 at 3.60, 4 at 3.63 and 2 at 3.72 Å)", "La3": "3 Al at 3.33 Å, 1 Ag at 3.41 Å and 8 La at 3.47 to 3.94 Å", "Ag": "12 La (4 at 3.34, 4 at 3.41 and 4 at 4.01 Å)", "Al": "10 La (8 at 3.33 and 2 at 3.45 Å)"}, "lowest_mixture_of_other_formulas": [{"formula": "La3Al", "space_group": "P6_3/mmc", "share_of_atoms": 0.727, "formation_energy_eV_per_atom": -0.259, "structure_is_from": "the Materials Project"}, {"formula": "La2Ag", "space_group": "Pnma", "share_of_atoms": 0.273, "formation_energy_eV_per_atom": -0.181, "structure_is_by_analogy": true}], "energy_above_that_mixture_meV_per_atom": 83}, "notes_on_the_results": {"notes": ["No lower state came from starting with parallel or opposed spins."]}, "run_times": {"relaxation_and_ground_state": ["The learned potential PET-MAD, first guess at the structure, which DFT may not use (11 atoms): 14 s on 4 vCPUs (AMD EPYC).", "r²SCAN single point, 12 runs (11 atoms): from 18 s (96 k-points, light settings) to 1.9 min (96 k-points, spin-polarised, light settings) on 4 vCPUs (Intel Xeon), summing to 12 min.", "r²SCAN single point, 5 runs: from 16 s (11 atoms, 96 k-points, spin-polarised, light settings) to 37 s (22 atoms, 48 k-points, spin-polarised, light settings) on 16 vCPUs, summing to 1.9 min.", "r²SCAN relaxation (11 atoms, 135 k-points, 7 steps): 13 s on 16 vCPUs (AMD EPYC).", "r²SCAN single point with band energies (11 atoms, 135 k-points, bands at 136 k-points): 25 s on 16 vCPUs (Intel Xeon).", "Together these used 87 vCPU-minutes."]}}